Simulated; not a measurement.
{"formula": "AlCrSbO6", "space_group": "P4_2nm", "property": "phonon spectrum", "method": {"name": "harmonic phonons by finite displacements in r²SCAN+U", "program": "The DFT code for the forces and phonopy 4.13 for the interpolation, with our own scripts for the force constants and sums", "known_error": "In our tests of r²SCAN on magnetic insulators, mostly with a U, the highest optical frequency at Γ, without any longitudinal shift, was typically 1% from the measured one and at worst 35% (17 crystals), and the entropy, which lacks the spins' part, up to 22% too low (4)."}, "notes": ["The force constants are from frozen waves at 6 distinct wavevectors, on a superlattice that is at least 8 Å across.", "The LO–TO splitting is from Born charges and ε∞ found by perturbation theory with PBEsol+U, on the crystal as relaxed in PBEsol+U, with a U of 2.8 eV on Cr, so the longitudinal modes and the highest frequency are less sure than the rest.", "On a superlattice under 10 Å across the displacements may be off by 5% or more, since it has few of the long waves on which they rest.", "The sums over the modes are given whether or not the crystal survives to each temperature, and leave out anharmonicity, thermal expansion and the spins' part.", "An instability between the calculated wavevectors could be missed, as could a weak one to a uniform strain.", "The Debye temperature is that of a Debye spectrum with the same mean frequency, and can lie far from the usual one, which rests on the sound waves.", "The dispersion's lines are in the reciprocal axes of the conventional cell, and run from Γ up to the wave that doubles the primitive cell. A point with * is interpolated, which is least sure for the lowest branches, and can make a real mode imaginary. At ζ = 0 the longitudinal modes have their shift for that direction. On a superlattice under 10 Å across, a low mode with * can be off by half or more, as one was in our test of HfVGe.", "The values leave out spin–orbit coupling.", "The remaining notes are on the crystal's structure and ground state.", "r²SCAN+U can choose the wrong magnetic order, or give one to a crystal that really has none."], "structure": {"cell": {"a": 4.482, "c": 8.913}, "sites": [["Al", "2a", 0, 0, 0], ["Cr", "2a", 0, 0, 0.3313], ["Sb", "2a", 0, 0, 0.6642], ["O", "4c", 0.1893, 0.1893, 0.1632], ["O", "4c", 0.1998, 0.1998, 0.8365], ["O", "4c", 0.2001, 0.2001, 0.494]], "relaxed_in": "r²SCAN+U (U = 1 eV on Cr)", "starting_structure": "a calculated one from the Alexandria database"}, "values": {"has_imaginary_modes": false, "highest_frequency_cm-1": 815, "optical_frequencies_at_gamma_cm-1": [126, 126, 161, 209, 213, 213, 257, 257, 271, 282, 309, 309, 314, 325, 325, 345, 345, 356, 368, 368, 386, 407, 413, 420, 420, 425, 425, 448, 457, 479, 479, 499, 526, 526, 565, 576, 576, 584, 619, 620, 620, 653, 659, 662, 662, 684, 717, 731, 749, 778, 808], "frequencies_at_zone_boundary_cm-1": {"Z": [59, 59, 90, 90, 164, 164, 199, 199, 223, 223, 270, 270, 295, 295, 304, 304, 330, 330, 352, 352, 352, 352, 358, 358, 409, 409, 441, 441, 445, 445, 448, 448, 474, 474, 516, 516, 574, 574, 580, 580, 622, 622, 636, 636, 661, 661, 671, 671, 718, 718, 750, 750, 800, 800], "M": [116, 116, 142, 142, 171, 171, 217, 217, 233, 233, 266, 266, 283, 283, 310, 310, 322, 322, 330, 330, 343, 343, 351, 351, 405, 405, 444, 444, 448, 448, 468, 468, 491, 491, 526, 526, 543, 543, 566, 566, 567, 567, 599, 599, 634, 634, 672, 672, 749, 749, 763, 763, 797, 797], "A": [118, 118, 137, 137, 188, 188, 201, 216, 231, 231, 291, 291, 300, 300, 303, 306, 309, 312, 321, 321, 328, 332, 342, 343, 388, 388, 447, 447, 459, 459, 465, 472, 516, 516, 520, 533, 537, 545, 545, 547, 564, 572, 604, 604, 637, 637, 670, 670, 744, 745, 765, 765, 794, 801], "X": [138, 138, 166, 166, 198, 198, 213, 213, 238, 238, 259, 259, 282, 282, 301, 301, 322, 322, 347, 347, 358, 358, 375, 375, 398, 398, 413, 413, 435, 435, 464, 464, 501, 501, 529, 529, 537, 537, 562, 562, 592, 592, 626, 626, 670, 670, 684, 684, 733, 733, 760, 760, 813, 813], "R": [155, 155, 166, 166, 201, 201, 215, 215, 246, 246, 259, 259, 281, 281, 306, 306, 325, 325, 326, 326, 343, 343, 366, 366, 388, 388, 405, 405, 471, 471, 480, 480, 495, 495, 520, 520, 545, 545, 561, 561, 588, 588, 636, 636, 671, 671, 674, 674, 722, 722, 785, 785, 798, 798]}, "dispersion_cm-1": {"(ζ, 0, 0)": {"ζ = 0": [0, 0, 0, 126, 127, 161, 209, 213, 213, 257, 271, 272, 282, 309, 313, 314, 325, 340, 345, 356, 364, 368, 386, 393, 407, 413, 420, 421, 425, 448, 456, 457, 479, 499, 515, 526, 532, 565, 576, 584, 589, 619, 620, 622, 653, 659, 662, 684, 717, 731, 749, 778, 780, 808], "ζ = 1/4*": [78, 108, 132, 142, 153, 182, 194, 221, 224, 244, 259, 273, 277, 297, 312, 322, 327, 336, 336, 355, 363, 364, 384, 387, 390, 409, 413, 417, 422, 440, 455, 480, 492, 501, 520, 530, 539, 545, 558, 580, 582, 602, 625, 633, 647, 660, 687, 697, 717, 729, 748, 774, 796, 813], "ζ = 1/2": [138, 138, 166, 166, 198, 198, 213, 213, 238, 238, 259, 259, 282, 282, 301, 301, 322, 322, 347, 347, 358, 358, 375, 375, 398, 398, 413, 413, 435, 435, 464, 464, 501, 501, 529, 529, 537, 537, 562, 562, 592, 592, 626, 626, 670, 670, 684, 684, 733, 733, 760, 760, 813, 813]}, "(ζ, ζ, 0)": {"ζ = 0": [0, 0, 0, 126, 127, 161, 209, 213, 213, 257, 271, 272, 282, 309, 313, 314, 325, 340, 345, 356, 364, 368, 386, 393, 407, 413, 420, 421, 425, 448, 456, 457, 479, 499, 515, 526, 532, 565, 576, 584, 589, 619, 620, 622, 653, 659, 662, 684, 717, 731, 749, 778, 780, 808], "ζ = 1/4*": [91, 110, 142, 154, 178, 196, 221, 221, 230, 244, 246, 272, 274, 280, 298, 317, 322, 334, 343, 347, 348, 354, 363, 392, 395, 404, 407, 425, 439, 450, 465, 474, 494, 497, 519, 524, 545, 549, 549, 575, 590, 603, 609, 625, 638, 662, 666, 694, 721, 744, 752, 779, 797, 812], "ζ = 1/2": [116, 116, 142, 142, 171, 171, 217, 217, 233, 233, 266, 266, 283, 283, 310, 310, 322, 322, 330, 330, 343, 343, 351, 351, 405, 405, 444, 444, 448, 448, 468, 468, 491, 491, 526, 526, 543, 543, 566, 566, 567, 567, 599, 599, 634, 634, 672, 672, 749, 749, 763, 763, 797, 797]}, "(0, 0, ζ)": {"ζ = 0": [0, 0, 0, 126, 126, 161, 209, 213, 213, 257, 257, 271, 282, 309, 309, 314, 325, 325, 345, 345, 360, 368, 368, 386, 407, 413, 420, 420, 425, 425, 454, 457, 479, 479, 526, 526, 565, 576, 576, 582, 619, 620, 620, 653, 659, 662, 662, 684, 717, 718, 731, 751, 784, 808], "ζ = 1/4*": [34, 34, 86, 111, 111, 172, 209, 218, 218, 236, 263, 263, 291, 302, 302, 316, 327, 327, 341, 348, 348, 364, 364, 384, 411, 412, 412, 431, 437, 437, 454, 454, 477, 477, 521, 521, 568, 578, 578, 580, 621, 621, 625, 647, 661, 661, 662, 681, 712, 722, 744, 747, 790, 806], "ζ = 1/2": [59, 59, 90, 90, 164, 164, 199, 199, 223, 223, 270, 270, 295, 295, 304, 304, 330, 330, 352, 352, 352, 352, 358, 358, 409, 409, 441, 441, 445, 445, 448, 448, 474, 474, 516, 516, 574, 574, 580, 580, 622, 622, 636, 636, 661, 661, 671, 671, 718, 718, 750, 750, 800, 800]}}, "density_of_states": {"bin_width_cm-1": 50, "percent_of_modes": [0, 1, 5, 6, 7, 8, 12, 9, 6, 9, 7, 8, 5, 6, 4, 5, 2]}, "mean_frequency_cm-1": 439, "mean_frequency_by_element_cm-1": {"Al": 392, "Cr": 344, "Sb": 235, "O": 496}, "debye_temperature_of_the_mean_frequency_K": 841, "widest_gap_cm-1": 0, "zero_point_energy_meV_per_atom": 81.6, "vibrational_free_energy_meV_per_atom": {"50 K": 82, "100 K": 81, "200 K": 76, "298 K": 65, "600 K": -2, "1000 K": -143}, "vibrational_entropy_J_per_K_mol_atoms": {"50 K": 0.3, "100 K": 2.1, "200 K": 7.8, "298 K": 13.7, "600 K": 27.8, "1000 K": 39.8}, "isochoric_heat_capacity_J_per_K_mol_atoms": {"50 K": 1.0, "100 K": 4.6, "200 K": 12.4, "298 K": 17.2, "600 K": 22.5, "1000 K": 24.0}, "isochoric_specific_heat_at_298_K_J_per_g_K": 0.522, "mean_on_site_force_constant_N_per_m": {"Al": 272, "Cr": 430, "Sb": 550, "O": 263}, "rms_displacement_along_one_axis_at_298_K_Å": {"Al": 0.059, "Cr": 0.052, "Sb": 0.049, "O": 0.066}, "rms_displacement_along_one_axis_at_0_K_Å": {"Al": 0.043, "Cr": 0.034, "Sb": 0.028, "O": 0.051}, "rms_displacement_by_axis_at_298_K_Å": {"Al": {"c": 0.054, "perpendicular to c": 0.061}, "Cr": {"c": 0.047, "perpendicular to c": 0.054}, "Sb": {"c": 0.045, "perpendicular to c": 0.051}, "O": {"c": 0.06, "perpendicular to c": 0.068}}}, "ground_state": {"method": "r²SCAN+U", "program": "dft", "energy_above_hull_meV_per_atom": 21, "magnetic_order": "antiferromagnetic"}, "notes_on_the_results": {"notes": ["The optical frequencies at Γ are without the shift of the longitudinal modes, which takes none above the highest.", "The zone's boundary is listed only where a wave doubles the cell. The softest mode there has 49% of its kinetic energy on Sb, 28% on O and 15% on Cr, and moves the atoms mostly perpendicular to c. Sb moves furthest.", "The spectrum has no gap wider than 6 cm⁻¹.", "The forces are those of its calculated antiferromagnetic order at 0 K.", "The remaining notes are on the crystal's structure and ground state.", "In our tests on oxides of tetravalent or pentavalent Cr, so narrow a gap in r²SCAN with a U was typically a quarter of HSE06's. So it may be several times too narrow, though the only one that we could set against measurement was too wide."]}, "run_times": {"this_property": ["r²SCAN+U single point, 74 runs (spin-polarised): from 76 s (36 atoms, 256 k-points) to 12 min (72 atoms, 128 k-points) on 16 vCPUs, summing to 7.5 h.", "PBEsol+U single point, 2 runs (36 atoms, 32 k-points, spin-polarised): 24 to 28 s each on 4 vCPUs (AMD EPYC).", "PBEsol+U single point, 2 runs (36 atoms, spin-polarised): 20 s (147 k-points) and 26 s (6×6×6 k-mesh) on 16 vCPUs (AMD EPYC).", "PBEsol+U search for the lowest filling of the orbitals (36 atoms, 9 k-points, spin-polarised, light settings): 77 s on 4 vCPUs (AMD EPYC).", "PBEsol+U relaxation (36 atoms, 75 k-points, spin-polarised, 6 steps): 21 s on 16 vCPUs (AMD EPYC).", "PBEsol+U single point with band energies, 2 runs (36 atoms, 147 k-points, spin-polarised): 24 s (bands at 14 k-points) and 32 s (bands at 39 k-points) on 16 vCPUs (AMD EPYC).", "PBEsol+U DFPT permittivity and Born charges with their ground state (36 atoms, 147 k-points, further k-points of its own for the field's response, spin-polarised): 1.7 min on 16 vCPUs (AMD EPYC).", "phonopy, phonon spectrum and thermal properties from given force constants (18 atoms): 3 s on 4 vCPUs (AMD EPYC).", "phonopy, phonon density of states from given force constants (18 atoms): 2 s on 4 vCPUs (AMD EPYC).", "phonopy, phonon dispersion from given force constants (18 atoms): 2 s on 4 vCPUs (AMD EPYC).", "Together these used 122 vCPU-hours."]}}